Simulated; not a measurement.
{"formula": "Rb2CuVS4", "space_group": "Fddd", "property": "lattice thermal conductivity", "of": {"temperature_K": 300}, "method": {"name": "the phonons' Boltzmann equation with three-phonon, four-phonon and isotope scattering, and wave-like tunnelling between branches, on forces from r²SCAN+rVV10", "program": "The DFT code, phono3py 4.13 and FourPhonon 1.3, with our own scripts for the force constants", "known_error": "In our test of r²SCAN near 300 K on 44 crystals that are bonded in three dimensions, it lay typically 13% above single crystals' measured values and 50% above polycrystals', and one in ten was off by a factor of 2."}, "notes": ["The conductivity is a mean over directions, for the perfect lattice as it is at 0 K, whether or not that survives to this temperature.", "The force constants were fitted to the forces in 86 randomly displaced supercells, with Born charges found by perturbation theory with r²SCAN.", "The strongest bonds set the cubic forces' share, which says little of a loosely held atom.", "The carriers' medians are weighted by the heat that each mode carries, and that of the free path needn't be the product of the other two. These medians follow whichever modes still carry the heat, so more scattering can raise them.", "The carriers' speed along a direction is only its part that way, and the figures that name no direction are of the mean.", "Branches are counted from the lowest at each wavevector.", "The phonons' mesh has 540 wavevectors, and a listed mode's share of the heat is that of all its equivalent wavevectors together. The modes nearest Γ also stand for the longer waves that the mesh misses, so their shares, and those of the lowest frequencies, depend on the mesh.", "Tunnelling between branches is in the conductivity, and is left out of the shares of the heat and of the medians.", "Wavevectors q are in the reciprocal axes of the conventional cell.", "The remaining notes are on the crystal's structure and ground state.", "r²SCAN+rVV10 puts Cu's and Ag's filled d levels too high, so such a compound's gap is typically 0.6 to 1.1 eV too narrow, and can close."], "values": {"conductivity_W_per_m_K": 1.2, "conductivity_by_axis_W_per_m_K": {"a": 2.3, "b": 0.85, "c": 0.53}, "isotopically_pure_conductivity_W_per_m_K": 1.2, "conductivity_in_100_nm_grains_W_per_m_K": 1.1, "conductivity_by_axis_within_one_100_nm_grain_W_per_m_K": {"a": 2.1, "b": 0.67, "c": 0.41}, "frequency_below_which_heat_is_carried_in_100_nm_grains_cm-1": {"50%": 47, "90%": 153}, "percent_of_heat_by_the_lowest_three_branches_in_100_nm_grains": 42, "lattice_thermal_diffusivity_mm2_per_s": 0.85, "isochoric_heat_capacity_MJ_per_m3_K": 1.45, "heat_carriers": {"median_free_path_nm": 8.9, "median_speed_km_per_s": 1.9, "median_lifetime_ps": 5.0, "percent_of_heat_capacity_that_carries_half_the_heat": 2.3}, "heat_carriers_along_the_best_direction": {"median_speed_km_per_s": 1.9, "median_lifetime_ps": 3.3, "percent_of_heat_capacity_that_carries_half_the_heat": 2.5}, "heat_carriers_along_the_worst_direction": {"median_speed_km_per_s": 1.2, "median_lifetime_ps": 12, "percent_of_heat_capacity_that_carries_half_the_heat": 0.23}, "frequency_below_which_heat_is_carried_cm-1": {"50%": 42, "90%": 153}, "percent_of_heat_by_frequency_cm-1": {"0 to 20": 18, "20 to 40": 30, "40 to 60": 15, "60 to 80": 7, "80 to 100": 5, "100 to 120": 5, "120 to 140": 7, "140 to 160": 6, "160 to 180": 3, "over 180": 5}, "percent_of_heat_by_branch": {"1": 20, "2": 14, "3": 15, "4": 8, "5": 6, "6": 1, "7 to 48": 36}, "modes_that_carry_the_most_heat": [{"branch": 3, "at": "q = (1/9, 0, 0)", "equivalent_wavevectors": 2, "frequency_cm-1": 34, "speed_km_per_s": 4.6, "lifetime_ps": 15, "percent_of_heat": 2.6}, {"branch": 3, "at": "q = (0, 1/5, 0)", "equivalent_wavevectors": 2, "frequency_cm-1": 16, "speed_km_per_s": 3.0, "lifetime_ps": 50, "percent_of_heat": 2.5}, {"branch": 4, "at": "q = (1/9, 1/5, 0)", "equivalent_wavevectors": 4, "frequency_cm-1": 38, "speed_km_per_s": 4.3, "lifetime_ps": 8.1, "percent_of_heat": 1.8}, {"branch": 3, "at": "q = (1/9, 0, 1/3)", "equivalent_wavevectors": 4, "frequency_cm-1": 34, "speed_km_per_s": 3.5, "lifetime_ps": 11, "percent_of_heat": 1.6}, {"branch": 4, "at": "q = (1/9, 1/5, 1/3)", "equivalent_wavevectors": 8, "frequency_cm-1": 39, "speed_km_per_s": 3.6, "lifetime_ps": 5.8, "percent_of_heat": 1.5}, {"branch": 3, "at": "q = (0, 0, 1/3)", "equivalent_wavevectors": 2, "frequency_cm-1": 15, "speed_km_per_s": 3.2, "lifetime_ps": 27, "percent_of_heat": 1.4}, {"branch": 3, "at": "q = (0, 1/5, 1/3)", "equivalent_wavevectors": 4, "frequency_cm-1": 20, "speed_km_per_s": 2.6, "lifetime_ps": 20, "percent_of_heat": 1.3}, {"branch": 2, "at": "q = (1/9, 1/5, 1/3)", "equivalent_wavevectors": 8, "frequency_cm-1": 21, "speed_km_per_s": 2.1, "lifetime_ps": 14, "percent_of_heat": 1.2}], "heat_capacity_weighted_anharmonic_linewidth_percent_of_frequency": 2.9, "cubic_forces_at_classical_thermal_displacements_percent_of_harmonic": 20, "four_phonon_percent_of_heat_carrying_phonons_scattering": 14, "tunnelling_percent_of_conductivity": 11}, "structure": {"origin_choice": 2, "cell": {"a": 5.405, "b": 13.221, "c": 23.186}, "sites": [["Rb", "16g", 0.125, 0.125, 0.4462], ["Cu", "8a", 0.125, 0.125, 0.125], ["V", "8b", 0.125, 0.125, 0.625], ["S", "32h", 0.1073, 0.2801, 0.9286]], "relaxed_in": "r²SCAN+rVV10", "starting_structure": "a measured one from the Crystallography Open Database"}, "ground_state": {"method": "r²SCAN+rVV10", "program": "dft", "energy_above_hull_meV_per_atom": 0, "magnetic_order": "none"}, "notes_on_the_results": {"notes": ["The conductivity would be 18% higher without four-phonon scattering, and 1% lower in the relaxation-time approximation.", "Our own correction for the longest sound waves, which phono3py's mesh samples poorly, gives 8% of the conductivity.", "The grains' walls are taken to scatter every phonon. The conductivity in grains includes 0.14 W/(m K) of tunnelling, which was calculated again with the walls' scattering added to the modes' widths. The values by axis within one grain include tunnelling.", "Tunnelling isn't calculated again for the mean values without four-phonon scattering and with one isotope of each element, but is held at 0.14 W/(m K).", "By the fitted force constants, the lowest optical mode at Γ is 25 cm⁻¹, moving the atoms mostly along a, with 48% of its kinetic energy on Rb, 30% on S and 12% on Cu; and the lowest mode of the waves that double the cell, at the zone-boundary point q = (0, 0, 1), is 14 cm⁻¹, with 40% of its kinetic energy on Rb, 32% on S, 16% on Cu and 13% on V. Under 40 cm⁻¹ the fit can be off by tens of cm⁻¹, and can hide a weak instability. A mode can be low because its atoms are heavy, so these shares needn't show which atom is held most loosely.", "A separate calculation of its harmonic spectrum, by frozen waves, found no imaginary mode at its own wavevectors."]}, "run_times": {"this_property": ["Drawing of randomly displaced supercells: 2 s on 4 vCPUs (AMD EPYC).", "r²SCAN+rVV10 single point, 90 runs: from 10 s (48 atoms, 6 k-points) to 36 s (80 atoms, 2×2×2 k-mesh) on 16 vCPUs (AMD EPYC), summing to 29 min.", "r²SCAN DFPT permittivity and Born charges with their ground state (16 atoms, 40 k-points, further k-points of its own for the field's response): 20 s on 16 vCPUs (AMD EPYC).", "phono3py and FourPhonon, phonon Boltzmann transport with three-phonon scattering and randomly sampled four-phonon processes, after a fit of force constants to given forces (16 atoms, 540 three-phonon q-points): 5.8 min on 16 vCPUs (AMD EPYC).", "Together these used 9.3 vCPU-hours."]}}